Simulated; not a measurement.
{"formula": "Ag2Au9Ga", "space_group": "P4/mmm", "property": "plasma frequency and Fermi velocity", "method": {"name": "r²SCAN", "program": "The DFT code and BoltzTraP2 26.3.1", "known_error": "In our tests on 28 metals, its plasma frequencies missed the measured ones by 13% in the median and were mostly too high, most of all in the magnets Fe and FeSn, at 1.7 and 2.6 times the measured."}, "notes": ["BoltzTraP2 interpolated the bands from 1632 irreducible k-points. The sums over the Fermi surface are at 300 K, without spin–orbit coupling. The plasma frequency is Drude's, unscreened. All electrons are taken to have one mean free path λ, which isn't calculated. Correlations that make electrons heavier are left out."], "values": {"plasma_frequency_eV": 7.02, "rms_fermi_velocity_1e5_m_per_s": 10.5, "resistivity_times_mean_free_path_1e-16_ohm_m2": 10.8, "lowest_plasma_frequency_eV": 6.9, "highest_plasma_frequency_eV": 7.08, "resistivity_times_mean_free_path_along_best_axis_1e-16_ohm_m2": 10.5, "resistivity_times_mean_free_path_along_worst_axis_1e-16_ohm_m2": 11.3}, "structure": {"cell": {"a": 4.136, "c": 12.149}, "sites": [["Ag", "2g", 0, 0, 0.3326], ["Au", "1c", 0.5, 0.5, 0], ["Au", "2e", 0, 0.5, 0.5], ["Au", "2h", 0.5, 0.5, 0.3325], ["Au", "4i", 0, 0.5, 0.1633], ["Ga", "1a", 0, 0, 0]], "relaxed_in": "r²SCAN", "starting_structure": "a calculated one from the Alexandria database"}, "ground_state": {"method": "r²SCAN", "program": "dft", "energy_above_hull_meV_per_atom": 31, "magnetic_order": "none"}, "notes_on_the_results": {"notes": ["The plasma frequency is 7.08 eV in the ab plane and 6.90 along c, with a root mean square of 7.02. On their own k-mesh, these sums have 0.30 states per eV and atom at the Fermi level.", "The resistivity times λ is 10.5 × 10⁻¹⁶ Ω m² in the ab plane and 11.3 along c, with a harmonic mean of 10.8."]}, "run_times": {"this_property": ["r²SCAN single point with band energies (12 atoms, 200 k-points, bands at 50 k-points): 26 s on 4 vCPUs (AMD EPYC).", "r²SCAN single point with band energies, 10 runs (12 atoms, 200 k-points): from 10 s (bands at 105 k-points) to 28 s (bands at 654 k-points) on 16 vCPUs (AMD EPYC), summing to 4.0 min.", "BoltzTraP2, band interpolation and Boltzmann transport, 5 runs (12 atoms): from 13 s (7 bands, 50 irreducible k-points) to 26 s (8 bands, 1,632 irreducible k-points) on 4 vCPUs (AMD EPYC), summing to 87 s.", "Together these used 72 vCPU-minutes."]}}